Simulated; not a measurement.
{"material": "amorphous SiO₂/largely crystalline HfO₂ with an oxide layer of 50% Ba and 50% Mg, at 10.9×10¹⁴ cations/cm²", "family": "thinner and thicker dipole layers between amorphous silica and largely crystalline hafnia", "design": {"dopant": "Ba", "codopant": "Mg", "share": 50, "cations": 12}, "added_cations_1e14_per_cm2": {"Ba": 5.44, "Mg": 5.44}, "method": "Learned potentials made this structure. NEP89 quenched the two films, and PET-MAD relaxed them, and then, with every mass set to 25 u, melted the middle of the stack at 5000 K, held it at 3200 K for 4.5 ps, cooled it to 1400 K in 9 ps and then to 100 K, and relaxed it. r²SCAN at 500 eV (PAW, Γ point, dipole correction) then relaxed it for up to 12 steps, towards 0.12 eV/Å. Atoms tagged 0 stayed where the potentials put them, and those tagged 2 moved as one body. The undoped stacks' and crystalline oxides' values were calculated beforehand in the DFT code, with the same PAW files. A threshold shift is the vacuum step of a blank, which is the same stack with a layer of HfO₂, less this stack's. The blank's layer has as many cations as this one. What HSE06 adds to the blank is taken from a blank with eight. No cell was tested for whether bonds still join the silica to the hafnia.", "check_against_measurements": "At this dose the method failed its check. With La, Al and Y, mean shifts from the blank were 0.37 V off, where predicting no shift gives 0.29, though the three came out in the measured order. From the stack with no layer, which wasn't the check's zero, they were 0.20 V off. The measured values were interpolated or scaled from other doses, and the other elements and quantities are unchecked at this one. No measured shift was compared for Ba. Measured with Mg alone, in other stacks: −0.2 V (Ritzenthaler et al., ICICDT 2015) and −0.5 V (Sato et al., VLSI Symposium 2008), both at unknown doses.", "limits": "There is no silicon channel, gate metal or fixed charge, and the layer was put at the interface by hand. The potentials have no explicit long-range electrostatics. PET-MAD's energies favour large dipoles more than r²SCAN's do, so it probably exaggerates differences between layers. The slab's free faces can set its gap. The melt's height is fixed by an assumed volume for each oxide, which the added thickness mostly repeats.", "note": "This is one small glass. Its step scatters from glass to glass by 0.6 to 1.2 V, depending on the layer, so only the mean of many is a prediction. A state's shares are as the DFT code divides it among the atoms, and another division would give other shares.", "zero_of_the_shifts": "The blank only adds HfO₂ to HfO₂, which should shift nothing, yet its vacuum step lies 0.41 ± 0.05 V from that of the stack with no layer, for an unknown cause. So the zero of these shifts is unsure by about that much, and those from the blank were mostly more negative than the measured ones.", "threshold_shift_of_all_cells_V": {"mean": -1.386, "standard_error": 0.094, "cells": 127, "mean_from_the_stack_with_no_layer": -0.976}, "r2SCAN": {"vacuum_step_hafnia_less_silica_eV": -0.334, "slab_gap_eV": 3.871, "highest_filled_state_shares": {"O": 0.94, "Si": 0.0, "Hf": 0.03, "Ba": 0.02, "Mg": 0.01}, "lowest_empty_state_shares": {"O": 0.67, "Si": 0.28, "Hf": 0.0, "Ba": 0.02, "Mg": 0.02}, "threshold_shift_V": -1.597, "largest_force_left_eV_per_angstrom": 0.095, "dopants": {"Ba": {"effective_coordination_number": 5.47, "oxygen_bond_angstrom": 2.7, "share_of_its_oxygens_on_Si": 0.38, "share_of_its_oxygens_on_Hf": 0.71}, "Mg": {"effective_coordination_number": 4.25, "oxygen_bond_angstrom": 2.005, "share_of_its_oxygens_on_Si": 0.41, "share_of_its_oxygens_on_Hf": 0.64}}, "Si_O_Si_bridges": 42, "oxygens_on_one_Si": 12, "O_O_bonds": 0}, "structure_from_the_learned_potentials": {"cell_angstrom": [10.5, 10.5, 30.0], "elements": "O O O Si O Si O Si O O O Si Si O Si O Si O O Si O O O Si Si O O O Si Si O Si O Si O Si O Si O Si O O Si O Si O O O O Si O O O O O O O O O O Si O Si O Si O O O O O Si O O O O O Hf O Hf Hf Hf Hf O O O O Hf O O Hf O O Hf O O Hf O O Hf O O O Hf O O O O Hf O Hf Hf O O O Hf O Hf O Hf O Hf O O Hf O O O O O O O O O O Hf Hf O Hf O Hf O O Hf O Ba O Ba O O O Ba Mg Ba Mg O O Mg O O O O Ba Mg O Mg O Mg Ba", "tags": "000101100101110000010110110111000110101010011011010010101100001101010001111121112211212122222212221121112121221222111212111222212112112122122112111111111111111111111111", "positions_angstrom": [[5.747, 2.725, 7.63], [1.735, 3.892, 5.661], [0.318, 4.396, 7.808], [6.423, 2.888, 9.106], [6.294, 5.914, 7.49], [5.017, 3.598, 11.786], [1.722, 3.857, 9.949], [0.259, 4.372, 6.181], [9.318, 0.576, 5.4], [5.401, 5.114, 12.246], [5.131, 6.697, 5.394], [8.069, 7.122, 13.21], [0.936, 5.051, 9.164], [2.96, 9.34, 14.376], [8.843, 1.992, 6.06], [10.344, 5.91, 5.777], [7.461, 5.685, 8.592], [9.013, 8.357, 6.04], [1.593, 8.544, 7.764], [6.926, 8.227, 10.528], [6.5, 4.325, 5.439], [5.484, 8.901, 10.228], [7.935, 9.473, 10.161], [5.953, 2.95, 6.041], [2.743, 7.757, 8.636], [4.673, 7.035, 13.882], [3.918, 0.04, 8.627], [10.244, 5.512, 10.187], [9.918, 5.068, 11.759], [4.106, 9.783, 10.112], [9.634, 3.344, 5.57], [9.035, 6.769, 6.242], [1.346, 0.962, 8.432], [1.858, 3.528, 11.538], [5.804, 2.528, 12.682], [6.416, 5.857, 5.861], [9.362, 6.411, 12.497], [2.049, 9.017, 6.281], [7.132, 1.521, 9.66], [10.226, 0.905, 8.463], [7.164, 6.774, 9.794], [4.352, 7.884, 7.733], [3.193, 3.701, 6.39], [2.03, 6.307, 8.987], [5.516, 5.656, 13.808], [0.735, 9.336, 5.424], [3.005, 8.488, 10.045], [1.01, 4.767, 12.302], [9.304, 1.963, 7.629], [1.314, 9.363, 14.434], [8.743, 6.346, 7.814], [9.842, 10.011, 7.736], [9.029, 3.793, 11.982], [4.4, 3.028, 5.476], [0.679, 7.886, 14.419], [3.531, 5.275, 6.87], [5.328, 3.37, 10.196], [3.395, 3.66, 12.0], [7.236, 1.981, 5.725], [2.794, 10.474, 6.389], [9.833, 9.723, 6.136], [7.792, 6.409, 5.286], [8.144, 0.551, 10.491], [8.374, 0.917, 12.037], [3.943, 6.858, 6.497], [9.732, 0.865, 10.007], [7.516, 4.09, 8.909], [7.151, 5.959, 13.926], [2.828, 7.73, 5.683], [3.059, 2.506, 7.512], [2.815, 0.906, 7.741], [3.771, 0.102, 11.403], [9.342, 3.894, 21.097], [3.653, 1.734, 14.437], [5.766, 3.802, 21.064], [2.229, 3.326, 21.107], [0.48, 5.647, 24.283], [2.04, 2.169, 17.207], [5.608, 1.867, 14.855], [0.252, 10.117, 20.672], [2.231, 8.312, 23.179], [7.479, 5.648, 24.283], [6.928, 0.199, 18.82], [8.984, 8.645, 20.958], [7.48, 6.9, 22.7], [5.272, 8.69, 16.615], [9.229, 8.311, 23.182], [5.711, 1.025, 20.831], [7.478, 4.176, 22.896], [5.726, 3.06, 23.185], [0.478, 9.426, 22.896], [9.228, 4.5, 24.711], [7.481, 0.396, 24.289], [7.477, 1.649, 22.708], [5.787, 8.878, 21.036], [0.479, 0.395, 24.29], [5.734, 9.748, 24.711], [2.229, 4.498, 24.713], [2.399, 2.454, 19.086], [2.172, 9.091, 21.164], [7.482, 9.429, 22.892], [4.179, 3.522, 18.997], [9.522, 8.638, 15.975], [7.642, 6.138, 19.451], [5.724, 1.692, 24.662], [0.987, 10.249, 13.107], [2.227, 6.94, 24.651], [0.786, 4.808, 20.799], [5.729, 6.943, 24.653], [3.978, 5.648, 24.281], [5.646, 2.059, 19.046], [3.976, 4.174, 22.893], [9.227, 9.747, 24.714], [9.231, 1.69, 24.662], [9.038, 7.623, 19.118], [0.298, 8.868, 19.106], [6.732, 10.059, 16.879], [2.226, 1.688, 24.664], [7.333, 10.402, 20.844], [5.726, 4.502, 24.707], [4.062, 9.831, 20.568], [3.835, 0.876, 19.22], [8.577, 10.412, 16.189], [2.227, 3.057, 23.188], [0.479, 6.899, 22.698], [3.979, 6.9, 22.698], [2.232, 9.746, 24.709], [0.049, 6.272, 19.56], [9.232, 6.941, 24.655], [3.598, 8.56, 19.118], [2.498, 5.872, 20.434], [0.479, 1.648, 22.706], [9.895, 6.983, 17.141], [9.098, 0.73, 20.503], [9.227, 3.06, 23.187], [0.61, 5.423, 17.637], [3.976, 1.649, 22.706], [5.732, 8.312, 23.179], [7.349, 3.245, 18.858], [3.981, 0.395, 24.289], [3.984, 9.428, 22.895], [1.174, 0.949, 19.604], [7.554, 4.44, 20.443], [0.479, 4.175, 22.896], [2.457, 7.256, 12.501], [6.002, 10.456, 14.829], [7.816, 4.627, 16.205], [7.474, 2.674, 14.791], [0.807, 3.857, 19.021], [10.296, 4.145, 16.416], [4.723, 6.614, 17.981], [1.9, 7.651, 19.768], [2.989, 10.236, 17.051], [2.812, 0.766, 12.941], [1.378, 2.108, 12.048], [8.437, 8.093, 14.422], [10.383, 0.911, 12.045], [0.677, 9.94, 15.833], [5.658, 1.54, 16.968], [5.132, 4.572, 14.943], [7.977, 8.455, 17.617], [2.425, 3.761, 15.277], [3.9, 4.495, 20.847], [7.166, 7.906, 12.104], [4.876, 8.823, 14.683], [2.394, 5.843, 17.107], [7.799, 2.621, 12.891], [9.774, 1.724, 17.746]]}, "structure_after_r2SCAN": {"cell_angstrom": [10.5, 10.5, 30.0], "elements": "O O O Si O Si O Si O O O Si Si O Si O Si O O Si O O O Si Si O O O Si Si O Si O Si O Si O Si O Si O O Si O Si O O O O Si O O O O O O O O O O Si O Si O Si O O O O O Si O O O O O Hf O Hf Hf Hf Hf O O O O Hf O O Hf O O Hf O O Hf O O Hf O O O Hf O O O O Hf O Hf Hf O O O Hf O Hf O Hf O Hf O O Hf O O O O O O O O O O Hf Hf O Hf O Hf O O Hf O Ba O Ba O O O Ba Mg Ba Mg O O Mg O O O O Ba Mg O Mg O Mg Ba", "tags": "000101100101110000010110110111000110101010011011010010101100001101010001111121112211212122222212221121112121221222111212111222212112112122122112111111111111111111111111", "positions_angstrom": [[5.747, 2.725, 7.63], [1.735, 3.892, 5.661], [0.318, 4.396, 7.808], [6.405, 2.91, 9.102], [6.294, 5.914, 7.49], [5.006, 3.724, 11.69], [1.74, 3.889, 9.901], [0.259, 4.372, 6.181], [9.318, 0.576, 5.4], [5.391, 5.255, 12.09], [5.131, 6.697, 5.394], [8.073, 7.176, 13.131], [0.944, 5.084, 9.139], [3.01, 9.419, 14.157], [8.843, 1.992, 6.06], [10.344, 5.91, 5.777], [7.461, 5.685, 8.592], [9.013, 8.357, 6.04], [1.593, 8.544, 7.764], [6.937, 8.257, 10.476], [6.5, 4.325, 5.439], [5.49, 8.896, 10.158], [7.933, 9.515, 10.113], [5.953, 2.95, 6.041], [2.757, 7.773, 8.637], [4.723, 7.132, 13.788], [3.918, 0.04, 8.627], [10.243, 5.549, 10.132], [9.926, 5.118, 11.702], [4.128, 9.793, 10.095], [9.634, 3.344, 5.57], [9.035, 6.769, 6.242], [1.346, 0.962, 8.432], [1.868, 3.599, 11.489], [5.833, 2.67, 12.554], [6.416, 5.857, 5.861], [9.353, 6.464, 12.406], [2.049, 9.017, 6.281], [7.099, 1.549, 9.666], [10.226, 0.905, 8.463], [7.176, 6.793, 9.771], [4.352, 7.884, 7.733], [3.193, 3.701, 6.39], [2.045, 6.325, 8.971], [5.524, 5.739, 13.672], [0.735, 9.336, 5.424], [3.009, 8.518, 10.038], [1.016, 4.836, 12.242], [9.304, 1.963, 7.629], [1.365, 9.428, 14.252], [8.743, 6.346, 7.814], [9.842, 10.011, 7.736], [9.079, 3.816, 11.924], [4.4, 3.028, 5.476], [0.708, 7.964, 14.226], [3.531, 5.275, 6.87], [5.262, 3.448, 10.103], [3.395, 3.788, 11.96], [7.236, 1.981, 5.725], [2.794, 10.474, 6.389], [9.833, 9.723, 6.136], [7.792, 6.409, 5.286], [8.127, 0.584, 10.488], [8.367, 0.962, 12.022], [3.943, 6.858, 6.497], [9.717, 0.898, 9.992], [7.516, 4.09, 8.909], [7.156, 5.998, 13.809], [2.828, 7.73, 5.683], [3.059, 2.506, 7.512], [2.815, 0.906, 7.741], [3.854, 0.155, 11.362], [9.43, 4.138, 20.781], [3.636, 1.83, 14.302], [5.835, 3.984, 20.734], [2.316, 3.586, 20.794], [0.562, 5.911, 23.969], [2.047, 2.37, 16.932], [5.589, 2.082, 14.715], [0.33, 10.343, 20.368], [2.313, 8.575, 22.864], [7.561, 5.911, 23.969], [7.0, 0.465, 18.546], [9.077, 8.873, 20.671], [7.563, 7.164, 22.386], [5.39, 8.849, 16.374], [9.311, 8.574, 22.867], [5.78, 1.235, 20.573], [7.56, 4.44, 22.582], [5.809, 3.324, 22.871], [0.561, 9.69, 22.582], [9.31, 4.763, 24.396], [7.563, 0.659, 23.975], [7.559, 1.913, 22.394], [5.878, 9.092, 20.721], [0.562, 0.658, 23.976], [5.816, 10.012, 24.397], [2.312, 4.761, 24.399], [2.453, 2.691, 18.795], [2.245, 9.325, 20.847], [7.564, 9.692, 22.578], [4.24, 3.765, 18.669], [9.564, 8.826, 15.791], [7.731, 6.318, 19.131], [5.806, 1.956, 24.348], [0.999, 10.304, 12.937], [2.31, 7.204, 24.337], [0.871, 5.055, 20.495], [5.811, 7.206, 24.339], [4.06, 5.911, 23.967], [5.693, 2.29, 18.816], [4.058, 4.438, 22.579], [9.309, 10.01, 24.4], [9.313, 1.954, 24.348], [9.112, 7.83, 18.868], [0.353, 9.114, 18.777], [6.797, 10.266, 16.628], [2.309, 1.951, 24.35], [7.412, 10.634, 20.551], [5.809, 4.766, 24.393], [4.145, 10.033, 20.261], [3.882, 1.121, 18.977], [8.628, 10.608, 15.879], [2.309, 3.321, 22.874], [0.561, 7.163, 22.384], [4.062, 7.164, 22.384], [2.314, 10.009, 24.395], [0.156, 6.528, 19.278], [9.314, 7.204, 24.341], [3.666, 8.788, 18.798], [2.601, 6.112, 20.058], [0.561, 1.911, 22.392], [9.876, 7.133, 16.903], [9.178, 0.954, 20.206], [9.309, 3.323, 22.873], [0.646, 5.614, 17.336], [4.058, 1.912, 22.392], [5.814, 8.575, 22.865], [7.428, 3.454, 18.578], [4.064, 0.658, 23.975], [4.066, 9.691, 22.581], [1.237, 1.194, 19.33], [7.632, 4.653, 20.159], [0.561, 4.438, 22.582], [2.497, 7.226, 12.469], [6.019, 10.672, 14.606], [7.83, 4.834, 16.135], [7.471, 2.857, 14.715], [0.863, 4.088, 18.727], [10.298, 4.333, 16.152], [4.645, 6.744, 17.648], [1.956, 7.898, 19.454], [3.107, 10.503, 16.758], [2.836, 0.804, 12.849], [1.398, 2.184, 12.003], [8.432, 8.161, 14.319], [10.377, 1.014, 11.994], [0.771, 10.042, 15.644], [5.633, 1.715, 16.764], [5.092, 4.614, 14.74], [8.076, 8.731, 17.405], [2.314, 3.866, 14.96], [3.979, 4.735, 20.529], [7.153, 7.968, 12.05], [4.971, 8.98, 14.458], [2.39, 5.988, 16.664], [7.821, 2.696, 12.844], [9.806, 1.904, 17.522]]}, "run_times": ["melt and quench of 2 cells with the learned potential PET-MAD, 64 runs (168 atoms): 2,081 to 5,093 s each on 4 vCPUs (AMD EPYC, Intel Xeon).", "r²SCAN relaxation, 127 runs (168 atoms): 87 to 958 s each on 16 vCPUs (AMD EPYC, Intel Xeon).", "HSE06 single point, 4 runs (168 atoms): 447 to 773 s each on 16 vCPUs (AMD EPYC, Intel Xeon)."]}